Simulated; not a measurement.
{"title": "Infrared bands before and after a step. Co-reactant's ligand exchange, on α-cristobalite SiO₂(101) with 4.9 single silanols per nm²: first RuCp₂ binds at O–H and loses Cp as CpH; and in this step HCOOH replaces the grafted group's Cp with O₂CH, releasing CpH", "sort": "co-reactant's ligand exchange", "process": "Steps of this sort occur in a co-reactant's half-cycle of atomic layer deposition. These molecules and this surface are one of many combinations that were calculated for comparison, and need not be a working process.", "equation": "O–Ru(C₅H₅)* + HCOOH → O–Ru(O₂CH)* + CpH", "notation": "A star marks what is bound to the surface. The atoms before a grafted atom count the surface's hydrogens that its ligands have taken, and it may be bonded to more. Cp is cyclopentadienyl.", "surface": "α-cristobalite SiO₂(101) with 4.9 single silanols per nm², carrying the product of O–H* + RuCp₂ → O–Ru(C₅H₅)* + CpH. Its Ru atom is bonded to one O and one OH of the face's own", "molecules": ["RuCp₂, bis(cyclopentadienyl)ruthenium", "HCOOH, formic acid", "CpH, cyclopentadiene"], "series": [{"series": "on α-cristobalite SiO₂(101) with 4.9 single silanols per nm²: first M(C₅H₅)₂ binds at O–H and loses Cp as CpH; and in this step HCOOH replaces the grafted group's Cp with O₂CH, releasing CpH", "what_changes": "the central atom M", "here": "Ru"}, {"series": "on α-cristobalite SiO₂(101) with 4.9 single silanols per nm²: first RuL₂ binds at O–H and loses L as HL; and in this step HCOOH replaces the grafted group's L with O₂CH, releasing HL", "what_changes": "the ligand L", "here": "Cp"}, {"series": "on α-cristobalite SiO₂(101) with 4.9 single silanols per nm²: first RuCp₂ binds at O–H and loses Cp as CpH; and in this step HY replaces the grafted group's Cp with Y, releasing CpH", "what_changes": "the molecule HY", "here": "HCOOH"}], "method": {"structures": "The slab was cut from the bulk crystal, with two sheets of tetrahedra. Its lowest layers are held at the bulk's places, and their cut bonds are capped with H. Its top was annealed with the learned potential PET-MAD-S 1.6, and r²SCAN+rVV10 then chose among several forms. The cell has r²SCAN+rVV10's own lattice constants. A learned potential (or in a few steps a rule) proposed the step's product, and r²SCAN+rVV10 in our DFT code relaxed it and the surface before the step. Lower forms may exist. The periodic cell is 12.86 by 12.86 Å at 99°, with about 10 Å of vacuum along z. For this record each method relaxed all but the 40 held atoms again, in that same cell, by our quasi-Newton optimiser on VASP's forces, to 0.015 eV/Å unless a doubt says otherwise.", "dft": "Plane-wave PAW DFT in VASP 6.6.1, with a cutoff of 520 eV, the Γ point alone, Gaussian smearing of 0.01 eV, a dipole correction, and no spin unless a note says so. A value is r²SCAN+rVV10's unless it names another method.", "vibrations": "Each method's force constants are from central differences of its forces, at ±0.03 Å, or ±0.015 Å for an H on C, N, O, F or another H. Only the atoms whose positions are listed move: the added and the reacting groups, some other groups whose bond to H the step stretches, shortens or turns, and some of the atoms that hold them. The others are held in place, and atoms that a translation of the slab relates share their constants.", "bands": "A band gathers nearby modes with one assignment, and gives their summed intensity and their mean wavenumber, weighted by the intensities of r²SCAN+rVV10's modes. Another method's modes, and those with every moving H replaced by D, are matched by overlap, and left out where that is poor. Modes under 300 cm⁻¹ aren't given, nor the slab's own, nor most that are dark because like groups move out of phase. A band's coupling is the kinetic energy that the held neighbours would have as free masses, as a share of its own. It's stated from 4%, where the band is less sure, and the band is left out from 8%, or from 30% for a ligand's own motion. Some that are given still lie among the slab's own phonons, and would mix with them.", "assignments": "Our code makes the assignments, by each bond's share of the potential energy and the bends' kinetic energies. Shares are rough for bends, and for bonds in a ring or a bridge, so a name with a share under half is unsure too. “On” lists a group's bonded neighbours, and a dash says nothing of a bond's order. Symmetric and antisymmetric compare a bridge's bonds to like atoms, and otherwise the like bonds of the atom that is named first. A skeletal bend changes the directions of the named atom's bonds to heavy atoms. Its share is scaled down above 1100 cm⁻¹, where such motion is mostly recoil. A group is called hydrogen-bonded if its H points towards a C, N, O or F within 2.2 Å, and weakly so within 2.6 Å. Those limits are 2.3 and 2.9 Å for a heavier chalcogen or halogen, and 1.8 and 2.05 Å for a hydride. A force constant is the Cartesian one between the bond's two atoms, along the bond, and not a valence one.", "intensities": "An intensity is the usual double-harmonic one, per mole of cells, for only the named directions of the field. The normal one is from the slope of the whole cell's dipole, so it includes the slab's screening, and is that for a field in the vacuum. That slope is found from the forces in fields of ±0.1 V/Å in PBEsol, and otherwise from the displacements. The in-plane one sums both directions, from PBEsol's Born charges by perturbation theory, with no dipole correction. These are rough on so few k-points, and what their sum misses zero by is taken off the slab's own heavy atoms. No in-plane one is given for a structure with spin, a gap under 0.5 eV or Born charges that failed our checks, where a band that looks weak may be strong for a field along the surface.", "anharmonicity": "“With anharmonicity” is an estimate for stretches of H, which takes each bond as a Morse oscillator whose exponent is from DFT's forces at ±0.06 Å, with one exponent for all of a carbon's H. It's rough for hydrogen-bonded groups."}, "known_errors": ["Against 27 measured bands of groups on oxides and nitrides, mostly as powders or films, r²SCAN+rVV10's wavenumbers (with anharmonicity for stretches of H, and otherwise harmonic) are a median 1.5% off, or 27 cm⁻¹, with 11 too high. 25 are within 6%, and the worst is 9% off. Of 24 differences of 20 cm⁻¹ or more between like bands, 19 have the right sign, and their median error is 60%. 2 more measured bands couldn't be matched with a calculated one. 1 hadn't finished, and couldn't turn the verdict. That missed our marks, which were a median of 2.5%, nine in ten within 6%, four signs in five, and differences to 50%.", "Intensities weren't checked on surfaces. In 21 measured bands of 8 small gases, r²SCAN+rVV10's are a median 18% off, and lie between 0.7 and 1.6 times the measured ones, which are themselves unsure by 10 to 20%.", "On 10 structures, letting one more shell of atoms move moved the bands above 1200 cm⁻¹ by a median of under 0.1% (at most 0.9%), and moved or split the lower ones by a median 0.7% (at most 7.4%). The former's intensities of over 10 km/mol changed by a median of under 1% (at most 87%).", "On 10 structures, a cutoff of 800 eV with finer grids (or on a metal a finer k-mesh and semicore shells) moved the bands above 1200 cm⁻¹ by a median 0.4% (at most 0.9%), and moved or split the lower ones by a median 0.2% (at most 2.1%). The former's intensities of over 10 km/mol changed by a median 3% (at most 25%).", "Wavenumbers are unscaled, and are for this one structure at rest, with its periodic images moving in phase. Overtones, Fermi resonances, line widths, temperature, other conformers and sites, and coupling to groups that are held are all left out."], "before_the_step": {"moving_atoms": "RuSi₆C₅H₁₀O₆", "modes_given": "43 of 84", "bands": [{"assignment": "O–H stretch of OH on Ru and Si", "at": "O104", "modes": 1, "harmonic_per_cm": {"r²SCAN+rVV10": 3787, "rev-vdW-DF2": 3664, "PBEsol": 3694}, "with_anharmonicity_per_cm": 3602, "harmonic_with_D_per_cm": 2756, "bond_Å": {"r²SCAN+rVV10": 0.963, "rev-vdW-DF2": 0.974, "PBEsol": 0.973}, "force_constant_eV_per_Å2": 48.7}, {"assignment": "O–H stretch of OH on Si", "at": "O107", "modes": 1, "harmonic_per_cm": {"r²SCAN+rVV10": 3775, "rev-vdW-DF2": 3631, "PBEsol": 3611}, "with_anharmonicity_per_cm": 3585, "harmonic_with_D_per_cm": 2749, "bond_Å": {"r²SCAN+rVV10": 0.964, "rev-vdW-DF2": 0.976, "PBEsol": 0.978}, "force_constant_eV_per_Å2": 49.0}, {"assignment": "O–H stretch of weakly hydrogen-bonded OH on Si", "at": "O97 O100", "modes": 2, "harmonic_per_cm": {"r²SCAN+rVV10": 3680, "rev-vdW-DF2": 3526, "PBEsol": 3482}, "range_per_cm": [3678, 3683], "with_anharmonicity_per_cm": 3480, "harmonic_with_D_per_cm": 2681, "bond_Å": {"r²SCAN+rVV10": 0.969, "rev-vdW-DF2": 0.981, "PBEsol": 0.985}, "force_constant_eV_per_Å2": 46.7, "hydrogen_bond": "2.26 Å from H to O"}, {"assignment": "O–H stretch of hydrogen-bonded OH on Si", "at": "O105", "modes": 1, "harmonic_per_cm": {"r²SCAN+rVV10": 3530, "rev-vdW-DF2": 3370, "PBEsol": 3278}, "with_anharmonicity_per_cm": 3307, "harmonic_with_D_per_cm": 2574, "bond_Å": {"r²SCAN+rVV10": 0.977, "rev-vdW-DF2": 0.99, "PBEsol": 0.996}, "force_constant_eV_per_Å2": 43.5, "hydrogen_bond": "2.10 Å from H to O"}, {"assignment": "C–H stretch of CH on two C and Ru", "at": "C113 C114 C115 C116 C117", "modes": 5, "harmonic_per_cm": {"r²SCAN+rVV10": 3210, "rev-vdW-DF2": 3124, "PBEsol": 3128}, "range_per_cm": [3195, 3223], "with_anharmonicity_per_cm": 3084, "harmonic_with_D_per_cm": 2379, "normal_intensity_km_per_mol": {"r²SCAN+rVV10": 2.8, "rev-vdW-DF2": 3.0, "PBEsol": 4.4}, "in_plane_intensity_km_per_mol": {"PBEsol": 14}, "bond_Å": {"r²SCAN+rVV10": 1.081, "rev-vdW-DF2": 1.09, "PBEsol": 1.092}, "force_constant_eV_per_Å2": 33.7}, {"assignment": "bend of CH on two C and Ru", "at": "C113 C114 C115 C116 C117", "share_percent": 52, "mixed_with": "C–C stretch of CH on two C and Ru (37%)", "modes": 2, "harmonic_per_cm": {"r²SCAN+rVV10": 1414, "rev-vdW-DF2": 1378, "PBEsol": 1378}, "range_per_cm": [1407, 1427], "harmonic_with_D_per_cm": 1293, "normal_intensity_km_per_mol": {"r²SCAN+rVV10": 0.6, "rev-vdW-DF2": 0.6, "PBEsol": 0.7}, "in_plane_intensity_km_per_mol": {"PBEsol": 2.9}}, {"assignment": "C–C stretch of CH on two C and Ru", "at": "C114 C115 C116 C117", "share_percent": 70, "modes": 2, "harmonic_per_cm": {"r²SCAN+rVV10": 1370, "rev-vdW-DF2": 1341, "PBEsol": 1352}, "harmonic_with_D_per_cm": 1343, "normal_intensity_km_per_mol": {"r²SCAN+rVV10": 0.6, "rev-vdW-DF2": 0.6, "PBEsol": 0.4}, "in_plane_intensity_km_per_mol": {"PBEsol": 2.1}, "bond_Å": {"r²SCAN+rVV10": 1.436, "rev-vdW-DF2": 1.442, "PBEsol": 1.44}, "force_constant_eV_per_Å2": 27.5}, {"assignment": "bend of CH on two C and Ru", "at": "C113 C114 C115 C116 C117", "modes": 1, "harmonic_per_cm": {"r²SCAN+rVV10": 1257, "rev-vdW-DF2": 1223, "PBEsol": 1213}, "harmonic_with_D_per_cm": 986, "normal_intensity_km_per_mol": {"r²SCAN+rVV10": 0.0, "rev-vdW-DF2": 0.0, "PBEsol": 0.0}, "in_plane_intensity_km_per_mol": {"PBEsol": 0.1}}, {"assignment": "C–C stretch of CH on two C and Ru", "at": "C114 C115 C116 C117", "share_percent": 63, "modes": 1, "harmonic_per_cm": {"r²SCAN+rVV10": 1119, "rev-vdW-DF2": 1095, "PBEsol": 1106}, "harmonic_with_D_per_cm": 1061, "in_plane_intensity_km_per_mol": {"PBEsol": 1.6}, "bond_Å": {"r²SCAN+rVV10": 1.435, "rev-vdW-DF2": 1.441, "PBEsol": 1.44}, "force_constant_eV_per_Å2": 27.6}, {"assignment": "bend of CH on two C and Ru", "at": "C113 C114 C115 C116 C117", "share_percent": 78, "mixed_with": "C–C stretch of CH on two C and Ru (17%)", "modes": 2, "harmonic_per_cm": {"r²SCAN+rVV10": 1055, "rev-vdW-DF2": 1027, "PBEsol": 1025}, "range_per_cm": [1053, 1057], "in_plane_intensity_km_per_mol": {"PBEsol": 0.6}}, {"assignment": "bend of OH on Si", "at": "O105", "modes": 1, "harmonic_per_cm": {"r²SCAN+rVV10": 1047, "rev-vdW-DF2": 1037, "PBEsol": 1052}}, {"assignment": "Si–O stretch of O on Ru and Si", "at": "O98", "share_percent": 76, "modes": 1, "harmonic_per_cm": {"r²SCAN+rVV10": 1017, "rev-vdW-DF2": 983, "PBEsol": 991}, "harmonic_with_D_per_cm": 1016, "bond_Å": {"r²SCAN+rVV10": 1.592, "rev-vdW-DF2": 1.605, "PBEsol": 1.605}, "force_constant_eV_per_Å2": 31.0}, {"assignment": "bend of CH on two C and Ru", "at": "C113 C114 C115 C116 C117", "share_percent": 41, "mixed_with": "C–C stretch of CH on two C and Ru (29%)", "modes": 2, "harmonic_per_cm": {"r²SCAN+rVV10": 994, "rev-vdW-DF2": 968, "PBEsol": 972}, "range_per_cm": [990, 1011], "harmonic_with_D_per_cm": 770}, {"assignment": "bend of OH on Si", "at": "O97 O100", "share_percent": 50, "modes": 2, "harmonic_per_cm": {"r²SCAN+rVV10": 987, "rev-vdW-DF2": 979, "PBEsol": 990}}, {"assignment": "bend of OH on Ru and Si", "at": "O104", "share_percent": 70, "modes": 1, "harmonic_per_cm": {"r²SCAN+rVV10": 972, "rev-vdW-DF2": 956, "PBEsol": 939}}, {"assignment": "Si–O stretch of OH on Si", "at": "O97 O100 O105 O107", "share_percent": 65, "mixed_with": "motion of the slab's own bonds (17%); bend of OH on Si (16%)", "modes": 5, "harmonic_per_cm": {"r²SCAN+rVV10": 919, "rev-vdW-DF2": 890, "PBEsol": 902}, "range_per_cm": [892, 954], "by_field_per_cm": {"normal": 925, "in_plane": 916}, "harmonic_with_D_per_cm": 909, "bond_Å": {"r²SCAN+rVV10": 1.63, "rev-vdW-DF2": 1.644, "PBEsol": 1.64}, "force_constant_eV_per_Å2": 26.2}, {"assignment": "bend of CH on two C and Ru", "at": "C113 C114 C115 C116 C117", "share_percent": 66, "mixed_with": "Si–O stretch of OH on Ru and Si (13%)", "modes": 7, "harmonic_per_cm": {"r²SCAN+rVV10": 853, "rev-vdW-DF2": 825, "PBEsol": 828}, "range_per_cm": [818, 903]}, {"assignment": "skeletal bend at CH on two C and Ru", "at": "C113 C114", "share_percent": 50, "mixed_with": "bend of CH on two C and Ru (21%); skeletal bend at Ru on five C and two O (20%)", "modes": 1, "harmonic_per_cm": {"r²SCAN+rVV10": 824, "rev-vdW-DF2": 799, "PBEsol": 795}, "normal_intensity_km_per_mol": {"r²SCAN+rVV10": 1.9, "rev-vdW-DF2": 1.3, "PBEsol": 2.4}}, {"assignment": "skeletal bend at CH on two C and Ru", "at": "C113 C114 C115 C116", "share_percent": 59, "mixed_with": "antisymmetric Ru–C stretch of CH on two C and Ru (34%)", "modes": 2, "harmonic_per_cm": {"r²SCAN+rVV10": 584, "rev-vdW-DF2": 561, "PBEsol": 567}, "range_per_cm": [577, 587], "harmonic_with_D_per_cm": 518, "normal_intensity_km_per_mol": {"r²SCAN+rVV10": 1.5, "rev-vdW-DF2": 1.6, "PBEsol": 3.6}, "in_plane_intensity_km_per_mol": {"PBEsol": 0.9}}, {"assignment": "antisymmetric Ru–C stretch of CH on two C and Ru", "at": "C113 C115 C116", "share_percent": 68, "mixed_with": "skeletal bend at CH on two C and Ru (15%)", "modes": 1, "harmonic_per_cm": {"r²SCAN+rVV10": 477, "rev-vdW-DF2": 466, "PBEsol": 483}, "harmonic_with_D_per_cm": 447, "normal_intensity_km_per_mol": {"r²SCAN+rVV10": 1.1, "rev-vdW-DF2": 1.8, "PBEsol": 1.2}, "bond_Å": {"r²SCAN+rVV10": 2.087, "rev-vdW-DF2": 2.096, "PBEsol": 2.078}, "force_constant_eV_per_Å2": 9.7}, {"assignment": "Ru–C stretch of CH on two C and Ru", "at": "C114 C115", "share_percent": 69, "coupling_percent": 15, "modes": 1, "harmonic_per_cm": {"r²SCAN+rVV10": 457, "rev-vdW-DF2": 447, "PBEsol": 463}, "harmonic_with_D_per_cm": 432, "bond_Å": {"r²SCAN+rVV10": 2.085, "rev-vdW-DF2": 2.093, "PBEsol": 2.075}, "force_constant_eV_per_Å2": 9.7}, {"assignment": "symmetric Ru–C stretch of CH on two C and Ru", "at": "C116 C117", "share_percent": 66, "coupling_percent": 17, "modes": 1, "harmonic_per_cm": {"r²SCAN+rVV10": 432, "rev-vdW-DF2": 421, "PBEsol": 439}, "harmonic_with_D_per_cm": 408, "bond_Å": {"r²SCAN+rVV10": 2.116, "rev-vdW-DF2": 2.126, "PBEsol": 2.103}, "force_constant_eV_per_Å2": 8.6}], "strongest_left_out_for_their_coupling": ["bend of OH on Ru and Si", "torsion of OH on Si", "Ru–O stretch of O on Ru and Si", "Ru–O stretch of OH on Ru and Si"], "positions_Å": "Si73 4.93 7.48 11.17; Si74 1.22 10.76 11.13; Si76 -2.53 13.85 11.14; Si81 4.95 12.34 11.45; Si82 1.25 15.39 11.47; Si84 -2.46 18.66 11.49; O97 5.24 8.09 12.64; O98 1.57 11.57 12.45; O100 -2.26 14.50 12.61; H101 6.17 8.11 12.89; H103 -1.34 14.45 12.92; O104 4.60 11.66 12.92; O105 0.95 14.55 12.83; O107 -2.79 17.92 12.91; H108 5.30 11.15 13.34; H109 1.21 13.61 12.81; H111 -2.39 17.06 13.07; Ru112 2.75 10.76 13.93; C113 2.76 8.79 14.59; C114 1.47 9.38 14.83; C115 1.66 10.50 15.69; C116 3.07 10.58 16.01; C117 3.74 9.51 15.36; H118 2.97 7.95 13.94; H119 0.53 9.06 14.39; H120 0.89 11.19 16.02; H121 3.53 11.34 16.62; H122 4.80 9.29 15.39"}, "after_the_step": {"moving_atoms": "RuSi₆CH₆O₈", "modes_given": "23 of 66", "bands": [{"assignment": "O–H stretch of OH on Ru and Si", "at": "O105", "modes": 1, "harmonic_per_cm": {"r²SCAN+rVV10": 3771, "rev-vdW-DF2": 3640, "PBEsol": 3659}, "with_anharmonicity_per_cm": 3583, "harmonic_with_D_per_cm": 2745, "bond_Å": {"r²SCAN+rVV10": 0.964, "rev-vdW-DF2": 0.975, "PBEsol": 0.975}, "force_constant_eV_per_Å2": 48.5}, {"assignment": "O–H stretch of weakly hydrogen-bonded OH on Si", "at": "O97 O104", "modes": 2, "harmonic_per_cm": {"r²SCAN+rVV10": 3751, "rev-vdW-DF2": 3610, "PBEsol": 3605}, "range_per_cm": [3737, 3769], "with_anharmonicity_per_cm": 3559, "harmonic_with_D_per_cm": 2732, "bond_Å": {"r²SCAN+rVV10": 0.965, "rev-vdW-DF2": 0.977, "PBEsol": 0.978}, "force_constant_eV_per_Å2": 48.3, "hydrogen_bond": "2.49 Å from H to O"}, {"assignment": "O–H stretch of weakly hydrogen-bonded OH on Si", "at": "O107", "modes": 1, "harmonic_per_cm": {"r²SCAN+rVV10": 3695, "rev-vdW-DF2": 3540, "PBEsol": 3477}, "with_anharmonicity_per_cm": 3496, "harmonic_with_D_per_cm": 2692, "normal_intensity_km_per_mol": {"r²SCAN+rVV10": 0.4, "rev-vdW-DF2": 0.1, "PBEsol": 0.0}, "bond_Å": {"r²SCAN+rVV10": 0.968, "rev-vdW-DF2": 0.981, "PBEsol": 0.985}, "force_constant_eV_per_Å2": 47.1, "hydrogen_bond": "2.23 Å from H to O"}, {"assignment": "O–H stretch of hydrogen-bonded OH on Si", "at": "O100", "modes": 1, "harmonic_per_cm": {"r²SCAN+rVV10": 3470, "rev-vdW-DF2": 3339, "PBEsol": 3243}, "with_anharmonicity_per_cm": 3225, "harmonic_with_D_per_cm": 2531, "bond_Å": {"r²SCAN+rVV10": 0.977, "rev-vdW-DF2": 0.989, "PBEsol": 0.995}, "force_constant_eV_per_Å2": 41.6, "hydrogen_bond": "1.73 Å from H to O"}, {"assignment": "C–H stretch of CH on two O", "at": "C124", "modes": 1, "harmonic_per_cm": {"r²SCAN+rVV10": 3082, "rev-vdW-DF2": 3016, "PBEsol": 3027}, "with_anharmonicity_per_cm": 2954, "harmonic_with_D_per_cm": 2283, "normal_intensity_km_per_mol": {"r²SCAN+rVV10": 7.1, "rev-vdW-DF2": 3.8, "PBEsol": 3.8}, "bond_Å": {"r²SCAN+rVV10": 1.095, "rev-vdW-DF2": 1.102, "PBEsol": 1.104}, "force_constant_eV_per_Å2": 29.6}, {"assignment": "antisymmetric O–C stretch of CH on two O", "at": "C124", "share_percent": 80, "modes": 1, "harmonic_per_cm": {"r²SCAN+rVV10": 1540, "rev-vdW-DF2": 1483, "PBEsol": 1504}, "harmonic_with_D_per_cm": 1515, "normal_intensity_km_per_mol": {"r²SCAN+rVV10": 1.5, "rev-vdW-DF2": 0.1, "PBEsol": 0.2}, "bond_Å": {"r²SCAN+rVV10": 1.266, "rev-vdW-DF2": 1.276, "PBEsol": 1.273}, "force_constant_eV_per_Å2": 44.9}, {"assignment": "symmetric O–C stretch of CH on two O", "at": "C124", "share_percent": 60, "modes": 1, "harmonic_per_cm": {"r²SCAN+rVV10": 1365, "rev-vdW-DF2": 1316, "PBEsol": 1325}, "harmonic_with_D_per_cm": 1328, "normal_intensity_km_per_mol": {"r²SCAN+rVV10": 14, "rev-vdW-DF2": 9.4, "PBEsol": 11}, "bond_Å": {"r²SCAN+rVV10": 1.269, "rev-vdW-DF2": 1.279, "PBEsol": 1.278}, "force_constant_eV_per_Å2": 44.0}, {"assignment": "bend of CH on two O", "at": "C124", "share_percent": 59, "mixed_with": "antisymmetric O–C stretch of CH on two O (24%)", "modes": 1, "harmonic_per_cm": {"r²SCAN+rVV10": 1301, "rev-vdW-DF2": 1244, "PBEsol": 1236}, "harmonic_with_D_per_cm": 977}, {"assignment": "bend of OH on Si", "at": "O100", "modes": 1, "harmonic_per_cm": {"r²SCAN+rVV10": 1060, "rev-vdW-DF2": 1039, "PBEsol": 1057}, "harmonic_with_D_per_cm": 790}, {"assignment": "bend of OH on Ru and Si", "at": "O105", "modes": 1, "harmonic_per_cm": {"r²SCAN+rVV10": 1040, "rev-vdW-DF2": 1009, "PBEsol": 993}}, {"assignment": "bend of OH on Si", "at": "O107", "share_percent": 66, "modes": 1, "harmonic_per_cm": {"r²SCAN+rVV10": 1002, "rev-vdW-DF2": 985, "PBEsol": 1000}}, {"assignment": "bend of CH on two O", "at": "C124", "modes": 1, "harmonic_per_cm": {"r²SCAN+rVV10": 997, "rev-vdW-DF2": 933, "PBEsol": 924}, "harmonic_with_D_per_cm": 850, "normal_intensity_km_per_mol": {"r²SCAN+rVV10": 0.2, "rev-vdW-DF2": 3.3, "PBEsol": 11}}, {"assignment": "Si–O stretch of OH on Si", "at": "O97 O104", "share_percent": 65, "mixed_with": "motion of the slab's own bonds (20%)", "modes": 2, "harmonic_per_cm": {"r²SCAN+rVV10": 977, "rev-vdW-DF2": 951, "PBEsol": 962}, "range_per_cm": [973, 991], "harmonic_with_D_per_cm": 953, "bond_Å": {"r²SCAN+rVV10": 1.616, "rev-vdW-DF2": 1.629, "PBEsol": 1.624}, "force_constant_eV_per_Å2": 29.0}, {"assignment": "Si–O stretch of O on Ru and Si", "at": "O98", "share_percent": 61, "mixed_with": "Si–O stretch of OH on Si (17%)", "modes": 1, "harmonic_per_cm": {"r²SCAN+rVV10": 955, "rev-vdW-DF2": 915, "PBEsol": 920}, "harmonic_with_D_per_cm": 950, "bond_Å": {"r²SCAN+rVV10": 1.614, "rev-vdW-DF2": 1.632, "PBEsol": 1.632}, "force_constant_eV_per_Å2": 26.5}, {"assignment": "Si–O stretch of OH on Si", "at": "O100 O107", "share_percent": 76, "modes": 2, "harmonic_per_cm": {"r²SCAN+rVV10": 929, "rev-vdW-DF2": 887, "PBEsol": 899}, "range_per_cm": [910, 935], "harmonic_with_D_per_cm": 928, "bond_Å": {"r²SCAN+rVV10": 1.628, "rev-vdW-DF2": 1.642, "PBEsol": 1.639}, "force_constant_eV_per_Å2": 26.2}, {"assignment": "bend of OH on Si", "at": "O104", "share_percent": 43, "mixed_with": "Si–O stretch of OH on Si (36%); motion of the slab's own bonds (16%)", "modes": 1, "harmonic_per_cm": {"r²SCAN+rVV10": 926, "rev-vdW-DF2": 900, "PBEsol": 898}}, {"assignment": "bend of OH on Si", "at": "O97", "share_percent": 66, "mixed_with": "Si–O stretch of OH on Si (20%)", "modes": 1, "harmonic_per_cm": {"r²SCAN+rVV10": 873, "rev-vdW-DF2": 854, "PBEsol": 857}}, {"assignment": "Si–O stretch of OH on Ru and Si", "at": "O105", "coupling_percent": 4, "modes": 1, "harmonic_per_cm": {"r²SCAN+rVV10": 817, "rev-vdW-DF2": 783, "PBEsol": 794}, "bond_Å": {"r²SCAN+rVV10": 1.681, "rev-vdW-DF2": 1.697, "PBEsol": 1.693}, "force_constant_eV_per_Å2": 18.4}, {"assignment": "skeletal bend at O on C and Ru", "at": "O123 O125", "share_percent": 59, "mixed_with": "skeletal bend at Ru on four O (23%)", "modes": 1, "harmonic_per_cm": {"r²SCAN+rVV10": 802, "rev-vdW-DF2": 773, "PBEsol": 773}, "harmonic_with_D_per_cm": 793}, {"assignment": "Ru–O stretch of O on C and Ru", "at": "O123", "share_percent": 52, "mixed_with": "skeletal bend at Ru on four O (16%)", "coupling_percent": 24, "modes": 1, "harmonic_per_cm": {"r²SCAN+rVV10": 407, "rev-vdW-DF2": 397, "PBEsol": 409}, "harmonic_with_D_per_cm": 400, "bond_Å": {"r²SCAN+rVV10": 2.059, "rev-vdW-DF2": 2.058, "PBEsol": 2.038}, "force_constant_eV_per_Å2": 6.6}], "strongest_left_out_for_their_coupling": ["torsion of OH on Si", "skeletal bend at Ru on four O"], "positions_Å": "Si73 4.93 7.43 11.15; Si74 1.28 10.64 11.14; Si76 -2.58 13.82 11.09; Si81 5.04 12.28 11.55; Si82 1.35 15.35 11.42; Si84 -2.42 18.54 11.51; O97 5.03 8.04 12.65; O98 1.61 11.38 12.54; O100 -2.50 14.67 12.47; H101 5.89 8.30 12.98; H103 -2.28 14.20 13.29; O104 4.82 11.67 13.03; O105 1.27 14.52 12.88; O107 -2.76 17.79 12.91; H108 3.94 11.30 13.19; H109 2.00 14.69 13.48; H111 -2.53 16.85 12.95; Ru112 0.32 12.61 13.32; O123 -0.86 11.15 14.16; C124 -1.67 11.99 14.63; O125 -1.42 13.23 14.44; H127 -2.56 11.67 15.18"}, "difference_spectrum": {"about": "r²SCAN+rVV10's harmonic spectrum of the moving groups alone, after the step less before, for a field along the normal, with Gaussian lines 20 cm⁻¹ wide at half height. These are its largest peaks above 1150 cm⁻¹ that come from the bands given, each as the km/mol of one line of the same height. A band that only shifts makes a loss beside a gain, though one of the two can be too low or too weak to be listed. Gases aren't included. Nor are any groups that were held, whose intensities can change by as much or more, as an adsorbate screens or turns them.", "peaks": [{"per_cm": 3792, "mostly": "O–H stretch of OH on Ru and Si"}, {"per_cm": 3770, "mostly": "O–H stretch of OH on Ru and Si"}, {"per_cm": 3737, "mostly": "O–H stretch of weakly hydrogen-bonded OH on Si"}, {"per_cm": 3681, "mostly": "O–H stretch of weakly hydrogen-bonded OH on Si"}, {"per_cm": 3530, "mostly": "O–H stretch of hydrogen-bonded OH on Si"}, {"per_cm": 3470, "mostly": "O–H stretch of hydrogen-bonded OH on Si"}, {"per_cm": 3216, "loss": 1.9, "mostly": "C–H stretch of CH on two C and Ru"}, {"per_cm": 3082, "gain": 7.1, "mostly": "C–H stretch of CH on two O"}, {"per_cm": 1540, "gain": 1.5, "mostly": "antisymmetric O–C stretch of CH on two O"}, {"per_cm": 1365, "gain": 14, "mostly": "symmetric O–C stretch of CH on two O"}], "held_groups": "By PBEsol's forces in fields of ±0.1 V/Å, and with each bond as a local mode, the held bonds' stretches' summed normal intensity goes from 9 to 10 km/mol for 2 O–H."}, "notes": ["The runs after the step had spin. They started from the moments of our DFT code's search for the lowest electronic state, and r²SCAN+rVV10's held the total moment at 2 μB. No other state was tried in VASP.", "Each run's warm-up is at the atoms' fixed density, where VASP warns that the stress and forces aren't correct. Those forces aren't used."], "run_times": ["r²SCAN+rVV10 relaxation in VASP, after a rough warm-up in PBEsol, 2 runs (116 to 122 atoms): 1,779 to 3,831 s each on 32 vCPUs (AMD EPYC).", "r²SCAN+rVV10 force constants and dipole derivatives by finite differences in VASP, after a rough warm-up in PBEsol, 21 runs (116 to 122 atoms): 1,129 to 38,041 s each on 32 vCPUs (AMD EPYC, Intel Xeon).", "rev-vdW-DF2 relaxation in VASP, after a rough warm-up in PBEsol, 2 runs (116 to 122 atoms): 3,973 to 5,211 s each on 16 vCPUs (AMD EPYC, Intel Xeon).", "rev-vdW-DF2 force constants and dipole derivatives by finite differences in VASP, after a rough warm-up in PBEsol, 17 runs (116 to 122 atoms): 1,451 to 24,745 s each on 16 vCPUs (AMD EPYC, Intel Xeon).", "PBEsol relaxation in VASP, after a rough warm-up in PBEsol, 2 runs (116 to 122 atoms): 3,576 to 4,242 s each on 16 vCPUs (AMD EPYC).", "PBEsol force constants and dipole derivatives by finite differences in VASP, after a rough warm-up in PBEsol, 17 runs (116 to 122 atoms): 602 to 11,265 s each on 16 vCPUs (AMD EPYC, Intel Xeon).", "PBEsol Born charges by perturbation theory in VASP, after a rough warm-up in PBEsol (122 atoms): 4,242 s on 16 vCPUs (AMD EPYC).", "PBEsol forces in two fields along the normal in VASP, after a rough warm-up in PBEsol, 2 runs (116 to 122 atoms): 579 to 1,953 s each on 16 vCPUs (AMD EPYC, Intel Xeon)."]}